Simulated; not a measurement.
{"formula": "SrAmVO4", "space_group": "I4mm", "property": "optical response and colour of a metal", "method": {"name": "r²SCAN+U (U = 1 eV on V)", "program": "dft", "known_error": "In our tests on 21 metals, its reflectance near 633 nm missed the measured one by 4 percentage points in the median, but by 19 to 28 in copper, TiN and AuAl₂, and in an earlier test by 38 in VN."}, "notes": ["The spectrum is that of independent particles, without local fields or spin–orbit coupling. The free electrons' damping isn't calculated, but taken as 0.1 eV. The transitions between bands are smeared by 0.1 eV, and their lifetimes, which would smooth peaks and dips, are left out.", "A reflectance is a flat surface's at normal incidence, and the colour is that of its mirror reflection in daylight. They and ε are means over polarisations. The film is free-standing and has that mean ε, and the sunlight is AM1.5G. The sphere is far smaller than the wavelength, and a value for a range is a mean over photon energy. The dip is the lowest clear local minimum from 390 to 750 nm, and its place is only rough.", "These are the figures of the magnetic order that is given, and can change much with that order. The plasma energy and colour can be far off if the moments are false. Correlation, which makes the electrons of a narrow f band heavier, is left out, so the real plasma energies are probably lower. r²SCAN+U misplaces the f levels of Am, so the transitions from or to them are unreliable.", "The lowest plasmon is taken as the first energy at which ε₁ rises through zero with an ε₂ under 2, or under 5 if that zero is sharp. The strongest peak of energy loss can lie far higher.", "The remaining notes are on the crystal's structure and ground state.", "Nearly all the compounds of Am from which the hull is built are copies of like elements' compounds, so a missing competing phase is likelier than usual.", "A partly filled 5f shell has several states in r²SCAN, and a calculation can end in one that is up to 0.1 eV per atom above the lowest, with another gap and another ranking of the magnetic orders. In our tests against measurement, r²SCAN bound trivalent americium too weakly, by about 0.8 eV for each Am atom, and tetravalent by 0.4. So it can make americium divalent where it really isn't.", "The ground state's moments on americium are the spins alone, without the orbital moments that spin–orbit coupling brings. In trivalent americium, the usual kind, the orbital moment cancels the spin, so americium may really have no moment.", "r²SCAN puts the filled 5f levels of americium too high and the empty ones too low, which can close a gap, and then makes its magnetic order unreliable.", "r²SCAN+U can choose the wrong magnetic order, or give one to a crystal that really has none."], "caution": "The crystal's structure or ground state is in some doubt; see the notes after the results.", "values": {"unscreened_plasma_energy_of_free_electrons_eV": 1.34, "least_unscreened_plasma_energy_over_polarisations_eV": 0.3, "polarisation_of_plasmon_and_onset": "across c", "lowest_plasmon_eV": 1.65, "interband_onset_eV": null, "width_of_clear_window_above_plasmon_eV": 1.53, "reflectance_percent": {"450 nm": 14, "550 nm": 9, "633 nm": 5, "650 nm": 5}, "permittivity_at_633_nm": {"ε1": 2.5, "ε2": 0.25}, "dip_in_reflectance": {"wavelength_nm": 700, "reflectance_percent": 3}, "interband_ε2": {"0.5 eV": 29, "0.75 eV": 9.0, "1 eV": 6.5, "1.25 eV": 2.7, "1.5 eV": 1.1, "2 eV": 0.2, "3 eV": 0.65, "5 eV": 2.2}, "colour_CIELAB": {"L*": 36, "a*": -4, "b*": -13, "C*": 14}, "sunlight_absorbed_by_an_opaque_piece_percent": 74, "daylight_through_a_10_nm_film_percent": 96, "width_of_hyperbolic_range_eV": 0.12, "absorption_of_a_small_sphere_in_water_um2_per_um3": {"400 to 700 nm": 1.7, "700 to 1350 nm": 20}, "mean_interband_ε2_from_800_to_2500_nm": 7.7}, "structure": {"cell": {"a": 3.818, "c": 12.549}, "sites": [["Sr", "2a", 0, 0, 0], ["Am", "2a", 0, 0, 0.2901], ["V", "2a", 0, 0, 0.6433], ["O", "2a", 0, 0, 0.477], ["O", "2a", 0, 0, 0.8076], ["O", "4b", 0, 0.5, 0.1494]], "relaxed_in": "r²SCAN+U (U = 1 eV on V)", "starting_structure": "a calculated one, made by putting other elements into a structure from the Materials Project or the Crystallography Open Database, with its cell estimated from like compounds, by learned potentials and a fit to DFT's volumes"}, "ground_state": {"method": "r²SCAN+U", "program": "dft", "energy_above_hull_meV_per_atom": 6, "magnetic_order": "ferromagnetic"}, "notes_on_the_results": {"notes": ["The free electrons' plasma energy is 1.34 eV (1.6 across c and 0.3 along c). The plasmon is given for light polarised across c, where the crystal conducts best. With the transitions between bands, the lowest plasmon lies at 1.65 eV, where that polarisation's ε₁ rises through zero and ε₂, with the free electrons' part, is 0.45. By axis, the lowest plasmons are: 1.65 eV across c and none under 8 eV (a zero at 0.73 eV is too damped) along c.", "Up to 8 eV, the mean ε₂ of the transitions between bands has a local peak of 2.8 at 4.3 eV. For light polarised across c, the ε₂ of the transitions between bands is already over 1 at 0.3 eV, the lowest energy that is looked at, so no onset is given. But it falls under 1 higher up. Counting only energies below 5 eV, it stays there longest from 1.51 eV, and that stretch ends at 3.18 eV. It stays under 1 from the plasmon up to 3.18 eV, which is a clear window of 1.53 eV.", "At 633 nm, depending on the polarisation, it reflects 3% across c and 10% along c, a contrast of 7 points.", "Between 0.5 and 5 eV, a small sphere of it in water absorbs with its most prominent peak at 1.32 eV, where its cross-section for each volume is 44 μm² per μm³ and ε is −2.9 + 2.2i for the polarisation that absorbs most. The sphere's plasmon needs ε₁ near −3.5 and a small ε₂.", "From 1.44 eV to 1.56 eV the crystal is hyperbolic: ε₁ is negative for one polarisation and positive for another, and in both larger in size than ε₂. The loss matters least at 1.46 eV, where ε is −1.7 + 1.4i across c and 1.8 + 1.5i along c. Its lower end is set by the positive ε₁, and just beyond it ε is 1.8 + 1.8i along c. Its upper end is set by the negative ε₁, and just beyond it ε is −0.70 + 0.74i across c.", "The remaining notes are on the crystal's structure and ground state.", "The V ions lie on a symmetry axis and, by a rough count from the net moment, may have their d level partly filled. Uniform strains that split it led to no clearly lower state, but no run started from a Jahn–Teller distortion that alternates from ion to ion. So r²SCAN+U could have missed a gap that needs such a distortion, or an order of the orbitals or charges.", "The crystal comes out as a metal with its U, which suits insulators: a U favours moments, and an order of charges or orbitals that would open a gap can be missed."]}, "run_times": {"this_property": ["r²SCAN+U single point with independent-particle optics (7 atoms, 1,176 k-points, 52 empty bands, k·p interpolation between the k-points, spin-polarised): 55 min on 4 vCPUs (Intel Xeon)."]}}